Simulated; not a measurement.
{"film": "amorphous InGaZnO₄", "defect": "one added H", "method": "Plane-wave PAW DFT in VASP 6.6.1, with the potentials In_d, Ga_d_GW, Zn, O and H, at 450 eV, in a periodic amorphous cell of about 72 metal atoms, made self-consistent at the one k-point (¼, ¼, ¼). Each run begins with a rough one in PBEsol, which in a charged cell gives a BRMIX warning, as it starts from neutral atoms. Every run is a single point at a structure that r²SCAN relaxed in our DFT code, in a cell that a learned potential had quenched. A defect's structure is a minimum from a search about one site. It needn't be the lowest there, nor its charge the stable one. The cell has one defect for about 100 O, and a uniform background cancels any charge. Its O are matched to the perfect film's by the least movement, which also names any vacant site, and a distance from the defect is from the nearest of that site and its H. The O K edge is the absorption of X-rays by one O's 1s electron, in the dipole approximation, as the mean of three polarisations. The cell is made self-consistent, without spin, with a whole 1s electron or half of one taken from that O and from the cell, in the meta-GGA r²SCAN or LAK. With that density held, the empty levels are found at four special k-points. A line's energy is its level, plus the cost in total energy of the whole hole in the same functional, plus one constant for each method, which puts crystalline ZnO's highest peak at 537.6 eV, the median of seven published spectra, which span 1.1 eV. Lines are Gaussians, 1 eV wide at half height, and there are no vibrations or excitations of a second electron. Everything is for 528 to 548 eV. The edge is where the cross-section first reaches 0.25 Mb, the mean energy is weighted by it, and a peak is a maximum that stands out by 3% of the highest. An initial-state shift is the depth of r²SCAN's 1s level with no hole, less the mean in the perfect cell. For that, the levels of the half of the atoms that lie furthest from the defect are aligned with the perfect cell's. The O is the hydroxyl's, or at a vacancy the one within 4 Å whose level the vacancy changes most, up or down. It's compared with the O at the same site of the perfect film. A film's spectrum would be the mean over all its O. The initial-state shifts aren't corrected for the charged defect's periodic images or background. In, Ga and Zn count as bonded to O within 2.65, 2.35 and 2.5 Å, and to H within 2.45, 2.2 and 2.25, and H to O within 1.3.", "film's_making": "The film is modelled by 8 cubic, periodic and stoichiometric cells of 168 atoms, with no surface and no hydrogen of their own. A learned potential cooled each from a melt, at 10 K/ps from 1,900 to 700 K, at no pressure. r²SCAN relaxed the cells to zero pressure, though a cube keeps a shear stress of about 1 GPa, and aged them: it put a vacancy (neutral, and +2) or a proton at each O, or a hydride beside each metal atom, relaxed, undid that and relaxed again, and kept any form that was over 0.04 eV lower with no O–O or metal–metal bond. A wider search can still find lower ones. A sputtered or ALD film isn't made so, and its structure may differ.", "known_errors": "At three sites in r²SCAN with a whole hole, a 3×3×3 mesh in place of the four k-points changed the cross-section by 1% on average, and moved the edge and peaks by at most 0.1 eV, though a faint peak can come or go. No larger cell was tried, and no second code has repeated a spectrum.", "lab_check": "Six measured peaks of crystalline β-Ga₂O₃, In₂O₃ and Mg(OH)₂ were compared with our nearest ones. On the scale that we had fixed beforehand, from the highest peaks of ZnO and MgO, r²SCAN's with a whole hole were 1.0 eV off on average, or 30% of the peaks' spacing, which misses our bar of 15%. That matched different peaks of MgO, so after seeing the spectra we set the scale here on ZnO alone. On it the miss is 0.5 eV (15%) with a whole hole in either functional, which is no fresh test. Half a hole does as well on the oxides, but gives no separate first peak in the hydroxide. The heights weren't checked, and we found no measured spectrum of a film like these or of a defect.", "series": "O K edges: added H atoms in amorphous InGaZnO₄", "cell": {"name": "cell 4, site 92", "atoms_with_no_defect": "In24 Ga24 Zn24 O96", "side_Å": 12.96, "film's_density_g/cm³": 5.84}, "charge": "+1", "hydrogen_is": "a hydroxyl", "atoms_within_4_Å_of_the_defect_or_described_below,_by_their_numbers_in_this_cell,_xyz_in_Å": "H 168: 0.00 0.00 0.00; O 87: 0.86 -0.03 0.45; In 9: 0.83 1.85 1.55; In 16: 1.15 -2.22 0.71; O 88: -0.29 2.74 0.00; O 92: -0.93 -2.42 0.99; O 131: 1.36 -1.98 -1.40; In 2: 2.38 -0.05 -1.56; O 117: 0.48 0.61 -2.75; O 97: -1.17 1.84 2.37; O 105: -1.81 -1.55 -2.20; O 151: -2.86 1.54 -0.31; O 156: 2.33 1.96 -1.17; Ga 37: -1.91 2.56 0.87; In 1: 0.41 2.66 -1.95; In 8: 0.05 -1.46 -3.07; Zn 64: -2.44 -1.82 2.03; In 23: -2.13 -2.96 -0.75; O 149: 2.47 -1.87 2.33; O 89: 3.95 -0.39 -0.21", "O": "atom 87", "is": "a hydroxyl's O", "neighbours_(and_how_many_O_each_metal_has)": "In at 2.18 Å (5 O), In at 2.23 Å (6 O), In at 2.52 Å (6 O); H at 0.970 Å", "from_the_defect_Å": 0.97, "in_the_perfect_film": "In at 2.05 Å (5 O), In at 2.06 Å (5 O), In at 2.19 Å (6 O)", "moved_from_there_Å": 0.3, "initial-state_shift_in_r²SCAN_eV": 1.15, "of_which_the_change_from_the_perfect_film_eV": 1.87, "absorption_in_the_perfect_film": {"cross-section_in_Mb_at_every_0.5_eV_from_528_eV": {"r²SCAN, whole hole": "0.00 0.00 0.00 0.01 0.03 0.09 0.22 0.40 0.59 0.72 0.84 0.86 0.64 0.52 0.53 0.60 0.68 0.69 0.71 0.77 0.72 0.59 0.59 0.61 0.58 0.55 0.49 0.42 0.38 0.37 0.36 0.38 0.39 0.39 0.39 0.37 0.33 0.33 0.31 0.28 0.26", "r²SCAN, half a hole": "0.00 0.00 0.01 0.03 0.07 0.16 0.27 0.39 0.51 0.69 0.95 0.93 0.71 0.61 0.62 0.67 0.71 0.77 0.89 0.90 0.78 0.78 0.77 0.75 0.77 0.73 0.62 0.53 0.48 0.44 0.45 0.45 0.45 0.46 0.45 0.41 0.40 0.38 0.33 0.29 0.28", "LAK, whole hole": "0.00 0.00 0.00 0.01 0.04 0.11 0.23 0.41 0.60 0.70 0.82 0.87 0.68 0.56 0.56 0.59 0.63 0.65 0.68 0.74 0.65 0.53 0.55 0.58 0.55 0.52 0.48 0.42 0.38 0.36 0.35 0.38 0.39 0.40 0.39 0.36 0.32 0.30 0.28 0.26 0.26"}, "peaks_in_eV_(and_Mb)": {"r²SCAN, whole hole": "533.3 (0.88), 537.6 (0.78), 539.3 (0.61), 544.9 (0.39)", "r²SCAN, half a hole": "533.2 (0.99), 537.3 (0.92)", "LAK, whole hole": "533.3 (0.89), 537.5 (0.74), 539.4 (0.58), 544.5 (0.40)"}, "edge_eV": {"r²SCAN, whole hole": 531.1, "r²SCAN, half a hole": 530.93, "LAK, whole hole": 531.05}, "mean_energy_eV": {"r²SCAN, whole hole": 538.29, "r²SCAN, half a hole": 538.43, "LAK, whole hole": 538.22}}, "absorption_with_the_defect": {"cross-section_in_Mb_at_every_0.5_eV_from_528_eV": {"r²SCAN, whole hole": "0.00 0.00 0.00 0.00 0.00 0.00 0.00 0.00 0.01 0.05 0.13 0.32 0.71 1.18 1.69 1.86 1.28 0.69 0.48 0.47 0.57 0.66 0.70 0.76 0.77 0.64 0.57 0.59 0.54 0.49 0.50 0.52 0.49 0.43 0.38 0.38 0.44 0.46 0.39 0.33 0.32", "r²SCAN, half a hole": "0.00 0.00 0.00 0.00 0.00 0.00 0.00 0.00 0.01 0.04 0.11 0.23 0.38 0.55 0.78 1.21 1.50 1.38 0.96 0.74 0.71 0.75 0.85 0.96 0.90 0.78 0.79 0.77 0.64 0.61 0.65 0.66 0.61 0.52 0.46 0.51 0.59 0.56 0.47 0.42 0.40", "LAK, whole hole": "0.00 0.00 0.00 0.00 0.00 0.00 0.00 0.00 0.01 0.08 0.18 0.38 0.82 1.34 1.70 1.63 1.12 0.68 0.49 0.45 0.52 0.62 0.68 0.74 0.75 0.65 0.54 0.55 0.54 0.49 0.49 0.52 0.49 0.42 0.37 0.36 0.40 0.44 0.39 0.32 0.31"}, "peaks_in_eV_(and_Mb)": {"r²SCAN, whole hole": "535.3 (1.89), 539.8 (0.79), 546.3 (0.47)", "r²SCAN, half a hole": "536.1 (1.51), 539.6 (0.97), 543.3 (0.66), 546.1 (0.59)", "LAK, whole hole": "535.2 (1.74), 539.8 (0.76), 546.5 (0.44)"}, "edge_eV": {"r²SCAN, whole hole": 533.36, "r²SCAN, half a hole": 533.57, "LAK, whole hole": 533.23}, "mean_energy_eV": {"r²SCAN, whole hole": 539.14, "r²SCAN, half a hole": 539.9, "LAK, whole hole": 539.06}}, "change_from_the_perfect_film_eV": {"edge": {"r²SCAN, whole hole": 2.26, "r²SCAN, half a hole": 2.64, "LAK, whole hole": 2.18}, "mean energy": {"r²SCAN, whole hole": 0.85, "r²SCAN, half a hole": 1.47, "LAK, whole hole": 0.84}}, "run_times": ["r²SCAN ground state, with core levels and field gradients, in VASP, 2 runs (168 to 169 atoms): 1,427 to 1,881 s each on 16 vCPUs (AMD EPYC, Intel Xeon).", "r²SCAN single point with a core hole, and its absorption at that density, in VASP, 2 runs (168 to 169 atoms): 2,124 to 2,807 s each on 16 vCPUs (AMD EPYC).", "r²SCAN single point with half a core hole, and its absorption at that density, in VASP, 2 runs (168 to 169 atoms): 2,073 to 3,353 s each on 16 vCPUs (AMD EPYC).", "LAK single point with a core hole, and its absorption at that density, in VASP, 2 runs (168 to 169 atoms): 1,845 to 3,326 s each on 16 vCPUs (AMD EPYC, Intel Xeon).", "LAK ground state, with core levels and field gradients, in VASP, 2 runs (168 to 169 atoms): 911 to 1,141 s each on 16 vCPUs (AMD EPYC)."]}